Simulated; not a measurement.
{"formula": "ZrRh2Pt8", "space_group": "C2/m", "property": "magnetic ground state among collinear orders", "method": {"name": "r²SCAN", "program": "dft", "known_error": "On metals with no moment on V to Ni or in an f shell in our tests, it told rightly whether a magnet has a net moment or is an antiferromagnet in 4 of 7, gave moments to 7 of 18 that have no magnetic order, and made weak magnets' moments several times too large. Its competing phases and elements may have used any of our builds. Put on one zero, their energies agreed within 0.13 meV per atom in nine of ten, but about one magnetic run in fifty ended in another state."}, "notes": ["The moments are spins alone, and a site's is that within a sphere whose radius is about 0.4 of its atom's shortest bond.", "A label such as Pt1 counts that element's sites, in the structure's order.", "The values with spin–orbit coupling rest on a further run, with no atom moved and the spins started along c. All the others leave it out.", "The magnetic orders were compared without spin–orbit coupling, which is strong on Rh, and can change which is lowest.", "r²SCAN can give a metal moments that are too large, or that the real one lacks, and can choose the wrong order."], "caution": "Some of these results are doubtful; see the notes after them.", "structure": {"cell": {"a": 14.263, "b": 3.936, "c": 6.279, "beta": 105.42}, "sites": [["Zr", "2a", 0, 0, 0], ["Rh", "4i", 0.2764, 0, 0.3713], ["Pt", "4i", 0.094, 0, 0.4479], ["Pt", "4i", 0.1838, 0, 0.9151], ["Pt", "4i", 0.3637, 0, 0.8148], ["Pt", "4i", 0.4524, 0, 0.275]], "relaxed_in": "r²SCAN", "starting_structure": "a calculated one from the Alexandria database"}, "values": {"magnetic_order": "ferromagnetic", "kind_of_order_is_decided_in_this_method": true, "net_moment_μB_per_formula_unit": 2.33, "magnetisation_T": 0.16, "site_moments_μB": {"Zr": -0.03, "Rh": 0.62, "Pt1": 0.21, "Pt2": 0.14, "Pt3": 0.16, "Pt4": 0.11}, "spin_polarisation_at_fermi_level_percent": -1, "with_spin_orbit": {"sizes_of_spin_moments_μB": {"Rh": 0.48, "Pt": 0.11}, "net_spin_moment_μB_per_formula_unit": 1.75}, "without_it_on_the_same_k_points": {"sizes_of_spin_moments_μB": {"Rh": 0.66, "Pt": {"from": 0.12, "to": 0.23}}, "net_spin_moment_μB_per_formula_unit": 2.49}, "list_of_orders": [{"order": "parallel spins", "energy_meV_per_magnetic_atom": 0}, {"order": "spins opposed in none of the Rh–Rh pairs at 4.93 Å and all at 6.15 Å (0.5 μB on Rh)", "energy_meV_per_magnetic_atom": 3.4}, {"order": "no moments", "energy_meV_per_magnetic_atom": 10.1}, {"order": "spins opposed in all of the Rh–Rh pairs at 4.93 Å and none at 6.15 Å (0.4 μB on Rh)", "energy_meV_per_magnetic_atom": 17.6}]}, "ground_state": {"method": "r²SCAN", "program": "dft", "energy_above_hull_meV_per_atom": 42}, "notes_on_the_results": {"notes": ["By their coarse meshes of k-points, the list's energies can be several meV off.", "The polarisation is averaged over about 0.1 eV, and is negative since it favours the minority spin.", "This is the lowest state found from 14 collinear starts. The list's distances and energies, per Rh, are from rougher runs with fewer k-points, on the structure relaxed from parallel spins. With the two compared states relaxed and with the full k-points, the best other state lies 5.2 meV per Rh higher."]}}